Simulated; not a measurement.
{"formula": "Ca3VI8", "space_group": "R-3m", "property": "effective masses", "method": {"name": "r²SCAN+U+rVV10 without spin–orbit coupling or phonons, as the bare bands' conductivity masses, averaged over each edge's carriers at 300 K", "program": "The DFT code and BoltzTraP2 26.3.1"}, "notes": ["A carrier's mass is the harmonic mean over directions.", "The distance to the next band is the least at one k-point, among the states within 0.1 eV of the edge.", "The masses are averaged over magnetic domains.", "Spin–orbit coupling on its heavy atoms can change the masses markedly.", "The moments are held in their order, which a real crystal may have lost at 300 K. Another order, even of nearly the same energy, can halve or double a heavy mass.", "These masses can depend strongly on the U, and with the same U two codes differed by a quarter in one of our tests. Real carriers in such a crystal may hop as small polarons, which are left out.", "The remaining notes are on the crystal's structure and ground state.", "In our tests on five chlorides and bromides, the gap in r²SCAN with a U was up to 1.5 eV too narrow.", "r²SCAN+U+rVV10 can choose the wrong magnetic order, or give one to a crystal that really has none."], "caution": "Some of these results are doubtful; see the notes after them.", "values": {"electron_mass_mₑ": 2.4, "electron_masses_by_direction_mₑ": {"in the ab plane": 2.2, "along c": 2.6}, "electron_density_of_states_mass_mₑ": 2.3, "effective_density_of_conduction_states_at_300_K_per_cm3": 8.7e+19, "distance_to_the_next_conduction_band_of_its_spin_eV": 0.08, "hole_mass_mₑ": 10, "hole_masses_by_direction_mₑ": {"in the ab plane": 8.5, "along c": 16}, "hole_density_of_states_mass_mₑ": 7.2, "effective_density_of_valence_states_at_300_K_per_cm3": 4.8e+20, "distance_to_the_next_valence_band_of_its_spin_eV": 0.0}, "structure": {"cell": {"a": 8.746, "c": 20.948}, "sites": [["Ca", "9d", 0.5, 0, 0.5], ["V", "3b", 0, 0, 0.5], ["I", "6c", 0, 0, 0.2523], ["I", "18h", 0.156, 0.844, 0.5818]], "relaxed_in": "r²SCAN+U+rVV10 (U = 1 eV on V)", "starting_structure": "a calculated one from the Alexandria database"}, "ground_state": {"method": "r²SCAN+U+rVV10", "program": "dft", "energy_above_hull_meV_per_atom": 18, "magnetic_order": "antiferromagnetic"}, "notes_on_the_results": {"notes": ["The magnetic cell is twice as large as the crystal's primitive cell. That folds the bands, so the next band can be the same one, brought from another wavevector.", "The remaining notes are on the crystal's structure and ground state.", "The crystal's relaxation began in space group C2/m with 12 atoms in the primitive cell, and ended within 0.03 Å of the higher symmetry of space group R-3m.", "The spins lie 8.6 Å or more apart and hardly couple, so they would be paramagnetic at all but the lowest temperatures."], "on_the_method": {"known_error": "We have no test on magnets or on bands as narrow as its holes', whose masses depend strongly on the functional and the U, and whose real carriers often hop as small polarons."}}, "run_times": {"this_property": ["r²SCAN+U+rVV10 single point with band energies, 5 runs (24 atoms, 48 k-points, spin-polarised): from 70 s (bands at 22 k-points) to 6.0 min (bands at 253 k-points) on 16 vCPUs, summing to 21 min.", "BoltzTraP2, band interpolation and Boltzmann transport (24 atoms, 14 bands, 400 irreducible k-points): 3 s on 4 vCPUs (AMD EPYC).", "Together these used 5.5 vCPU-hours."]}}